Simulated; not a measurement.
{"material": "Ga0.75Sc0.25N with Al on 16.7% of the cation sites, stress-free", "series": ["Ga0.75Sc0.25N with 8 X on cation sites, in a cell of 48 formula units, stress-free: the element X changes", "Ga0.75Sc0.25N with n Al on cation sites, in a cell of 48 formula units, stress-free: the number n changes"], "method": "Plane-wave PAW DFT in our DFT code, with static nuclei, in a neutral periodic cell of 48 formula units, Ga28Sc12Al8N48. Structures were searched with the learned potential PET-MAD, which also proposed the steps, and relaxed on r²SCAN+rVV10's forces at the k-point (¼, ¼, ¼). Values in r²SCAN, PBEsol and LDA are each relaxed again in that functional, on its own lattice, and HSE06's are single points on the r²SCAN+rVV10 structures. Energies, gaps and charges are taken on four k-points that include Γ, after a search for lower electronic states, which also tries spin in the main method, and in the others if the gap is narrow. A gap is between the last filled and the first empty level there, a defect's included. The smooth cutoff is centred at 570 eV, or 510 eV in HSE06. The cell's size and c/a are free, and it keeps its hexagonal or cubic shape. The cations are in one fixed quasi-random arrangement. Coordinations are Hoppe's effective ones, with their weighted bond lengths. The layered structure is the wurtzite's own cell, relaxed with each column's mean buckling held at zero, so it needn't be a minimum. Rock salt and zinc blende have a quasi-random arrangement of their own. Two cells' levels are lined up by the mean electrostatic potential at their N atoms. There is no vibrational, surface or interface energy.", "known_errors": ["The checks against measurements give mean differences, for r²SCAN+rVV10 unless another method is named. Our marks were set beforehand. A value's is in brackets, and changes between compositions or stresses have to be within 50% of their size, with 80% going the right way.", "The lattice constant a, against AlScN and GaScN films: 0.8% off on 13 values (mark 1%); the changes are 31% off; 9 of 9 go the right way. This met our marks.", "The ratio c/a, against AlScN, AlBN, GaScN and ZnMgO films: 0.9% off on 20 values (mark 1.5%); the changes are 33% off; 12 of 12 go the right way. This met our marks.", "The HSE06 gap, against AlScN, AlBN, AlYN and ZnMgO films: 12% off on 13 values (mark 10%); the changes are 39% off; 7 of 8 go the right way. This missed our marks.", "The dopant's share past which rock salt is lower than wurtzite, against where it first appears in films: 33% off on 4 values (mark 25%). This missed our marks. It's 49% against 35 to 40% in AlScN, 37% against 58% in ZnMgO, and 19% against 30% in AlCrN.", "Other dopants weren't checked, nor the effects of vacancies or strain.", "VASP's r²SCAN+rVV10 differs by 1% on 7 energies (of 339 meV per formula unit on average).", "In undoped crystals, on 33 energies (of 350 meV per formula unit on average), the differences from the RPA are 3% for r²SCAN+rVV10, 5% for r²SCAN, 9% for PBEsol, 6% for LDA and 4% for HSE06.", "A doped cell's stress-free phases are searched twice, the second time harder. So a lower form may remain.", "Another quasi-random arrangement of the dopants changed 36 energies between phases by 5% on average, and 27 meV per formula unit at most."], "energy_over_the_wurtzite_phase_meV_per_formula_unit": {"layered hexagonal (held flat)": {"r²SCAN+rVV10": 237.1, "r²SCAN": 248.1, "PBEsol": 213.1, "LDA": 214.3, "HSE06": 243.5, "methods_agree_on_the_sign": "yes"}, "rock salt": {"r²SCAN+rVV10": 411.7, "r²SCAN": 465.5, "PBEsol": 371.6, "LDA": 364.5, "HSE06": 461.4, "methods_agree_on_the_sign": "yes"}, "zinc blende": {"r²SCAN+rVV10": 55.0, "r²SCAN": 54.7, "PBEsol": 49.9, "LDA": 50.4, "HSE06": 59.7, "methods_agree_on_the_sign": "yes"}}, "lowest_of_these": {"r²SCAN+rVV10": "wurtzite", "r²SCAN": "wurtzite", "PBEsol": "wurtzite", "LDA": "wurtzite", "HSE06": "wurtzite"}, "changes": {"from": "GaN with Sc on 25% of the cation sites, stress-free", "the layered hexagonal (held flat) phase's energy over the wurtzite phase's, in meV per formula unit": {"r²SCAN+rVV10": -31.1, "r²SCAN": -30.7, "PBEsol": -35.2, "LDA": -37.8, "HSE06": -32.6, "methods_agree_on_the_sign": "yes"}, "the rock salt phase's energy over the wurtzite phase's, in meV per formula unit": {"r²SCAN+rVV10": -60.7, "r²SCAN": -63.3, "PBEsol": -75.2, "LDA": -79.1, "HSE06": -75.4, "methods_agree_on_the_sign": "yes"}, "the zinc blende phase's energy over the wurtzite phase's, in meV per formula unit": {"r²SCAN+rVV10": 3.1, "r²SCAN": 3.1, "PBEsol": 3.1, "LDA": 3.3, "HSE06": 3.1, "methods_agree_on_the_sign": "yes"}, "the wurtzite phase's gap, in eV": {"r²SCAN+rVV10": 0.32, "r²SCAN": 0.33, "PBEsol": 0.29, "LDA": 0.29, "HSE06": 0.31, "methods_agree_on_the_sign": "yes"}, "the wurtzite phase's last filled and first empty levels, in eV": {"HSE06": [-0.2, 0.11]}}, "phases": {"wurtzite": {"search": "PET-MAD relaxed 51 starts, of which 51 kept this phase, and r²SCAN+rVV10 refined 2.", "r²SCAN+rVV10": {"a_A": 3.257, "c_A": 5.15, "c_over_a": 1.581, "mean_u": 0.3851, "least_and_most_buckling_of_a_column_A": [0.44, 0.65], "volume_per_cation_site_A3": 23.65, "by_element": {"Ga": {"coordination": 4.0, "bond_A": 1.955, "bader_charge_e": 1.65}, "Al": {"coordination": 4.0, "bond_A": 1.905, "bader_charge_e": 2.49}, "Sc": {"coordination": 4.0, "bond_A": 2.074, "bader_charge_e": 1.89}, "N": {"coordination": 3.9, "bond_A": 1.967, "bader_charge_e": -1.85}}}, "r²SCAN": {"a_A": 3.262, "c_A": 5.164}, "PBEsol": {"a_A": 3.259, "c_A": 5.154}, "LDA": {"a_A": 3.23, "c_A": 5.106}, "gap_eV": {"r²SCAN+rVV10": 3.15, "r²SCAN": 3.16, "PBEsol": 2.67, "LDA": 2.88, "HSE06": 3.97}}, "layered hexagonal (held flat)": {"r²SCAN+rVV10": {"a_A": 3.411, "c_A": 4.491, "c_over_a": 1.317, "mean_u": 0.5, "least_and_most_buckling_of_a_column_A": [0.0, 0.0], "volume_per_cation_site_A3": 22.63, "by_element": {"Ga": {"coordination": 4.1, "bond_A": 1.992, "bader_charge_e": 1.68}, "Al": {"coordination": 4.3, "bond_A": 1.959, "bader_charge_e": 2.51}, "Sc": {"coordination": 4.7, "bond_A": 2.119, "bader_charge_e": 1.9}, "N": {"coordination": 4.2, "bond_A": 2.014, "bader_charge_e": -1.87}}}, "r²SCAN": {"a_A": 3.414, "c_A": 4.511}, "PBEsol": {"a_A": 3.415, "c_A": 4.489}, "LDA": {"a_A": 3.387, "c_A": 4.444}, "gap_eV": {"r²SCAN+rVV10": 2.25, "r²SCAN": 2.24, "PBEsol": 1.79, "LDA": 2.0, "HSE06": 3.02}, "last_filled_and_first_empty_levels'_shifts_from_the_wurtzite_phase_eV": {"HSE06": [0.92, -0.03]}}, "rock salt": {"search": "PET-MAD relaxed 51 starts, of which 51 kept this phase, and r²SCAN+rVV10 refined 2.", "r²SCAN+rVV10": {"a_A": 4.264, "volume_per_cation_site_A3": 19.38, "by_element": {"Ga": {"coordination": 5.9, "bond_A": 2.118, "bader_charge_e": 1.72}, "Sc": {"coordination": 6.0, "bond_A": 2.183, "bader_charge_e": 1.92}, "Al": {"coordination": 5.9, "bond_A": 2.076, "bader_charge_e": 2.52}, "N": {"coordination": 5.9, "bond_A": 2.124, "bader_charge_e": -1.9}}}, "r²SCAN": {"a_A": 4.272}, "PBEsol": {"a_A": 4.266}, "LDA": {"a_A": 4.229}, "gap_eV": {"r²SCAN+rVV10": 2.31, "r²SCAN": 2.29, "PBEsol": 1.74, "LDA": 1.81, "HSE06": 3.07}, "last_filled_and_first_empty_levels'_shifts_from_the_wurtzite_phase_eV": {"HSE06": [0.62, -0.27]}}, "zinc blende": {"search": "PET-MAD relaxed 51 starts, of which 51 kept this phase, and r²SCAN+rVV10 refined 2.", "r²SCAN+rVV10": {"a_A": 4.562, "volume_per_cation_site_A3": 23.74, "by_element": {"Ga": {"coordination": 4.0, "bond_A": 1.959, "bader_charge_e": 1.62}, "Sc": {"coordination": 4.0, "bond_A": 2.069, "bader_charge_e": 1.88}, "Al": {"coordination": 4.0, "bond_A": 1.903, "bader_charge_e": 2.49}, "N": {"coordination": 3.9, "bond_A": 1.968, "bader_charge_e": -1.83}}}, "r²SCAN": {"a_A": 4.571}, "PBEsol": {"a_A": 4.565}, "LDA": {"a_A": 4.524}, "gap_eV": {"r²SCAN+rVV10": 3.07, "r²SCAN": 3.07, "PBEsol": 2.59, "LDA": 2.8, "HSE06": 3.88}, "last_filled_and_first_empty_levels'_shifts_from_the_wurtzite_phase_eV": {"HSE06": [-0.12, -0.21]}}}, "r²SCAN+rVV10_structure_of_the_wurtzite_phase": {"cell_A": [[9.77, 0.0, 0.0], [0.0, 11.282, 0.0], [0.0, 0.0, 10.3]], "fractional_positions": {"Ga": "0.9980 0.0038 0.0003; 0.1625 0.2522 0.0002; 0.9992 0.1644 0.2527; 0.1615 0.4143 0.2499; 0.9938 0.0011 0.5026; 0.9957 0.1708 0.7508; 0.9991 0.4988 0.9988; 0.1578 0.9170 0.2551; 0.9951 0.4991 0.5039; 0.1568 0.7512 0.5038; 0.9914 0.6634 0.7478; 0.1605 0.9194 0.7485; 0.3296 0.1734 0.2606; 0.5046 0.4116 0.2548; 0.5076 0.2477 0.5017; 0.3331 0.4966 0.0032; 0.5032 0.7473 0.9959; 0.5066 0.9196 0.2564; 0.5105 0.7507 0.5050; 0.5044 0.9137 0.7464; 0.8347 0.2505 0.9998; 0.6694 0.1617 0.2568; 0.8338 0.2498 0.5042; 0.6746 0.1648 0.7485; 0.8363 0.7476 0.0010; 0.8371 0.9166 0.2551; 0.6761 0.5025 0.5064; 0.8383 0.9138 0.7482", "Al": "0.1553 0.2537 0.5022; 0.1589 0.4163 0.7500; 0.0014 0.6696 0.2537; 0.6739 0.9967 0.5037; 0.8366 0.4186 0.7536; 0.6667 0.5023 0.9961; 0.8344 0.7500 0.5021; 0.6769 0.6692 0.7521", "Sc": "0.1569 0.7503 0.9945; 0.3311 0.0011 0.0072; 0.5021 0.2546 0.0007; 0.3331 0.9966 0.4838; 0.3271 0.1652 0.7378; 0.5047 0.4195 0.7414; 0.3317 0.6709 0.2462; 0.3280 0.4954 0.4893; 0.3326 0.6675 0.7426; 0.6728 0.9955 0.9953; 0.8353 0.4148 0.2445; 0.6691 0.6689 0.2448", "N": "0.9987 0.0021 0.1911; 0.1629 0.2491 0.1911; 0.9999 0.1663 0.4428; 0.1489 0.4092 0.4378; 0.9975 0.0055 0.6911; 0.1507 0.2595 0.6853; 0.9983 0.1690 0.9408; 0.1647 0.4169 0.9374; 0.0091 0.5112 0.1884; 0.1544 0.7548 0.1961; 0.9933 0.6653 0.4404; 0.1499 0.9126 0.4425; 0.9980 0.4968 0.6949; 0.1514 0.7540 0.6949; 0.9877 0.6577 0.9348; 0.1584 0.9245 0.9372; 0.3318 0.0028 0.2175; 0.5015 0.2449 0.2048; 0.3257 0.1825 0.4536; 0.5153 0.4139 0.4477; 0.3332 0.9866 0.6873; 0.5109 0.2434 0.6910; 0.3259 0.1725 0.9399; 0.5040 0.4286 0.9417; 0.3342 0.4883 0.1992; 0.5008 0.7623 0.1849; 0.3335 0.6778 0.4526; 0.5195 0.9136 0.4448; 0.3178 0.4920 0.6888; 0.5184 0.7480 0.6938; 0.3368 0.6617 0.9491; 0.4982 0.9090 0.9348; 0.6706 0.9988 0.1973; 0.8333 0.2392 0.1894; 0.6713 0.1588 0.4472; 0.8330 0.4147 0.4457; 0.6723 0.9987 0.6898; 0.8331 0.2570 0.6940; 0.6754 0.1691 0.9364; 0.8297 0.4175 0.9420; 0.6589 0.4958 0.1797; 0.8475 0.7535 0.1909; 0.6750 0.6668 0.4465; 0.8316 0.9128 0.4462; 0.6852 0.5093 0.6966; 0.8321 0.7502 0.6864; 0.6711 0.6645 0.9406; 0.8463 0.9088 0.9366"}}, "run_times": ["one phase's search with PET-MAD, and its r²SCAN+rVV10 relaxations in our DFT code, 6 runs (96 atoms): 69 to 184 s each on 8 vCPUs (AMD EPYC).", "one route's r²SCAN+rVV10 relaxations and elastic bands in our DFT code, with starts and steps from PET-MAD (96 atoms): 447 s on 8 vCPUs (AMD EPYC).", "r²SCAN+rVV10 single points in our DFT code, with a search for lower electronic states and Bader charges (96 atoms): 1,325 s on 8 vCPUs (Intel Xeon).", "the phases, bands and saddle relaxed again in r²SCAN, in our DFT code, with steps from PET-MAD (96 atoms): 1,095 s on 8 vCPUs (Intel Xeon).", "r²SCAN single points in our DFT code, with a search for lower electronic states (96 atoms): 671 s on 8 vCPUs (Intel Xeon).", "the phases, bands and saddle relaxed again in PBEsol, in our DFT code, with steps from PET-MAD (96 atoms): 788 s on 8 vCPUs (Intel Xeon).", "PBEsol single points in our DFT code, with a search for lower electronic states (96 atoms): 199 s on 8 vCPUs (Intel Xeon).", "the phases, bands and saddle relaxed again in LDA, in our DFT code, with steps from PET-MAD (96 atoms): 561 s on 8 vCPUs (Intel Xeon).", "LDA single points in our DFT code, with a search for lower electronic states (96 atoms): 227 s on 8 vCPUs (Intel Xeon).", "HSE06 single points in our DFT code, with a search for lower electronic states (96 atoms): 46 s on one H100."]}